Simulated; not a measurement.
{"material": "amorphous Si₉₀B₁₀ oxide", "family": "silicate glasses and oxynitrides", "design": {"base": "Si", "second": "B", "second_percent": 10, "third": null, "third_percent": 0, "fourth": null, "fourth_percent": 0, "nitrogen": 0}, "nominal_atomic_percent": {"B": 3.39, "O": 66.1, "Si": 30.51}, "method": "One cell of this glass, which learned potentials quenched from the melt and DFT then relaxed. One cell's values scatter about the glass's. Springs kept the hot anions from pairing. So fast a quench leaves more disorder than a real glass has, and the composition may really crystallise or unmix. VASP then calculated the cells in r²SCAN+rVV10 at one k-point, without spin. A cell counts as relaxed if no force is over 0.15 eV/Å. A learned potential proposes how the ions follow a strain or a field, and directions in which it slides are pinned. That can leave one cell's modulus a fifth too high. The moduli are Voigt's averages, an upper bound. Neighbours are counted within 1.32 times the cation's usual distance to its three nearest anions, and their means are over the cations. The mean bond length averages each kind of bond's median. The formation energy is from the elements' crystals and molecules, whose runs had their own cutoff and k-meshes, with no correction. The electrons' responses are plain r²SCAN's. The spectrum is of independent electrons on a finer mesh, with the empty bands raised by HSE06's shift. Tauc's line is fitted where α is 30,000 to 200,000 per cm, and no gap is given where it ends well below the cells' lowest transitions. The index is at 633 nm, from ε∞ in a finite field, with that spectrum's dispersion.", "check_against_measurements": {"summary": "Against measurements on dense films and bulk glasses of oxides and oxynitrides, this method's mean error, and its root-mean-square error in a change, were: density 1% low and 5% (45 cases); Young's modulus 18% low and 21% (29 cases); index 1% high and 3% (34 cases); dielectric constant κ 3% low and 37% (76 cases); Tauc gap 13% low and 23% (31 cases, and 1 with no value). Over amorphous materials of all sorts, they were 1% high and 2% for 50 bond lengths, and 1% high and 13% for 53 coordination numbers. No formation energy or thermal conductivity was compared.", "properties": {"density": {"bar": "met", "least_change_taken_as_resolved": "12%"}, "Young's modulus": {"bar": "missed, with an error in a change of 21% (23% among films), against a bar of 11% and 64% for predicting no change", "least_change_taken_as_resolved": "26%"}, "refractive index": {"bar": "missed, with an error in a change of 4.1% among films, against a bar of 3.5% and 19% for predicting no change", "least_change_taken_as_resolved": "7%"}, "dielectric constant κ": {"bar": "missed, with an error in a change of 37% (45% among films), against a bar of 15% and 90% for predicting no change", "least_change_taken_as_resolved": "57%"}, "Tauc gap": {"bar": "missed, with an error in a change of 23%, against a bar of 9% and 39% for predicting no change", "least_change_taken_as_resolved": "26%"}, "mean bond length": {"bar": "missed, with an error in a change of 2.7% among films, against a bar of 2% and 22% for predicting no change", "least_change_taken_as_resolved": "4%"}, "mean coordination number": {"bar": "missed, with an error in a change of 13% (15% among films), against a bar of 10% and 69% for predicting no change", "least_change_taken_as_resolved": "17%"}}}, "atoms_in_the_cell": {"B": 4, "O": 68, "Si": 31}, "density_g_per_cm3": 2.117, "youngs_modulus_gpa": 51.406, "mean_coordination": 3.886, "mean_bond_length_angstrom": 1.599, "formation_energy_ev_per_atom": -2.904, "bulk_modulus_gpa": 35.56, "shear_modulus_gpa": 20.415, "failures": [], "structure_from_the_learned_potential": {"cubic_cell_side_angstrom": 11.626, "positions_angstrom": {"B": [[6.399, 6.821, 4.404], [8.896, 9.457, 10.265], [7.212, 8.477, 8.636], [4.925, 4.146, 7.706]], "O": [[6.983, 3.57, 11.324], [0.676, 7.444, 9.687], [7.492, 5.746, 1.124], [4.969, 8.696, 10.973], [10.847, 11.552, 5.255], [1.189, 10.427, 2.191], [5.967, 3.556, 7.031], [0.85, 9.903, 9.12], [0.626, 0.877, 0.707], [10.588, 2.036, 8.029], [9.174, 1.2, 10.042], [0.118, 9.475, 6.614], [7.701, 8.97, 9.808], [8.922, 3.631, 9.318], [5.549, 5.725, 11.072], [1.73, 7.934, 1.662], [1.64, 5.495, 8.18], [9.9, 6.127, 5.06], [9.284, 9.521, 5.678], [10.258, 11.172, 7.835], [2.961, 0.794, 2.006], [0.256, 9.256, 11.606], [10.851, 4.226, 6.56], [0.56, 1.103, 3.267], [11.349, 4.085, 4.04], [2.846, 1.602, 11.151], [8.898, 10.512, 11.165], [8.086, 5.819, 10.183], [0.479, 1.035, 9.788], [0.937, 3.297, 11.314], [5.55, 10.765, 7.866], [1.861, 11.294, 4.9], [9.244, 4.997, 2.82], [5.052, 7.082, 4.545], [10.752, 5.441, 9.461], [1.075, 0.181, 7.48], [6.15, 1.035, 6.118], [2.752, 9.955, 0.203], [5.216, 1.947, 0.953], [7.151, 3.386, 2.261], [1.449, 5.387, 1.295], [3.063, 8.862, 4.48], [3.05, 4.766, 10.89], [5.943, 7.97, 8.561], [2.647, 9.786, 6.912], [7.957, 1.85, 7.718], [0.651, 2.104, 5.609], [1.679, 4.504, 5.726], [3.431, 9.12, 9.25], [7.943, 8.488, 7.498], [6.777, 10.085, 5.668], [11.551, 6.498, 3.039], [4.378, 11.313, 10.249], [2.893, 6.799, 6.104], [7.703, 1.195, 0.624], [2.62, 6.432, 3.518], [6.805, 5.721, 3.674], [3.016, 3.336, 1.431], [11.225, 6.753, 7.273], [3.902, 6.613, 9.33], [5.429, 1.585, 8.597], [8.899, 5.648, 7.602], [3.887, 4.61, 6.995], [4.965, 4.224, 9.065], [6.882, 11.617, 10.029], [7.355, 7.636, 4.992], [10.053, 8.865, 9.836], [4.382, 10.952, 5.386]], "Si": [[2.083, 4.21, 0.425], [3.596, 1.884, 0.971], [6.401, 2.043, 7.358], [5.528, 0.09, 9.196], [8.156, 0.323, 10.94], [3.828, 9.858, 10.664], [0.587, 0.681, 4.825], [2.497, 5.386, 6.792], [0.325, 3.671, 5.489], [7.81, 8.885, 5.935], [1.242, 10.162, 7.571], [1.362, 0.407, 2.066], [0.293, 6.265, 8.668], [2.964, 10.212, 5.373], [1.197, 1.695, 11.065], [10.446, 10.418, 6.349], [4.334, 5.277, 10.11], [0.03, 8.875, 10.068], [9.172, 5.188, 9.151], [6.759, 2.51, 0.919], [11.412, 0.686, 8.345], [3.436, 7.283, 4.645], [7.653, 4.946, 2.525], [10.176, 5.714, 6.588], [4.632, 8.026, 9.486], [7.06, 5.205, 11.297], [9.145, 2.173, 8.749], [5.706, 11.111, 6.267], [1.43, 6.547, 2.414], [10.51, 5.439, 3.702], [1.478, 9.367, 1.021]]}}, "structure_relaxed_by_dft": {"cubic_cell_side_angstrom": 11.623, "positions_angstrom": {"B": [[6.38, 6.816, 4.41], [8.898, 9.451, 10.258], [7.208, 8.463, 8.637], [4.931, 4.157, 7.699]], "O": [[6.974, 3.572, 11.319], [0.687, 7.437, 9.697], [7.479, 5.742, 1.127], [4.965, 8.688, 10.974], [10.846, 11.544, 5.254], [1.192, 10.407, 2.202], [5.982, 3.564, 7.033], [0.854, 9.895, 9.12], [0.636, 0.85, 0.7], [10.597, 2.038, 8.014], [9.189, 1.205, 10.032], [0.123, 9.469, 6.613], [7.702, 8.953, 9.809], [8.914, 3.635, 9.296], [5.536, 5.731, 11.069], [1.741, 7.916, 1.636], [1.642, 5.478, 8.189], [9.906, 6.143, 5.061], [9.283, 9.51, 5.674], [10.257, 11.167, 7.83], [2.963, 0.777, 2.008], [0.252, 9.256, 11.606], [10.841, 4.229, 6.559], [0.556, 1.1, 3.258], [11.348, 4.103, 4.037], [2.849, 1.591, 11.147], [8.908, 10.511, 11.153], [8.073, 5.818, 10.179], [0.477, 1.029, 9.785], [0.934, 3.284, 11.321], [5.541, 10.77, 7.866], [1.861, 11.298, 4.9], [9.23, 5.005, 2.83], [5.033, 7.075, 4.56], [10.741, 5.446, 9.462], [1.081, 0.179, 7.479], [6.146, 1.041, 6.117], [2.747, 9.956, 0.196], [5.22, 1.939, 0.95], [7.147, 3.386, 2.261], [1.448, 5.369, 1.309], [3.053, 8.864, 4.471], [3.043, 4.754, 10.892], [5.937, 7.953, 8.563], [2.652, 9.779, 6.907], [7.965, 1.842, 7.708], [0.643, 2.108, 5.6], [1.68, 4.499, 5.736], [3.436, 9.138, 9.242], [7.934, 8.486, 7.494], [6.78, 10.086, 5.673], [11.538, 6.511, 3.024], [4.402, 11.316, 10.267], [2.869, 6.812, 6.112], [7.71, 1.199, 0.617], [2.606, 6.432, 3.524], [6.781, 5.717, 3.672], [3.017, 3.32, 1.434], [11.234, 6.756, 7.278], [3.879, 6.616, 9.332], [5.437, 1.597, 8.599], [8.896, 5.667, 7.598], [3.901, 4.631, 6.982], [4.952, 4.228, 9.061], [6.904, 11.62, 10.008], [7.339, 7.628, 4.997], [10.055, 8.856, 9.823], [4.38, 10.951, 5.384]], "Si": [[2.081, 4.197, 0.433], [3.6, 1.869, 0.974], [6.409, 2.048, 7.355], [5.537, 0.1, 9.196], [8.17, 0.327, 10.931], [3.837, 9.862, 10.667], [0.583, 0.684, 4.819], [2.499, 5.388, 6.796], [0.322, 3.676, 5.487], [7.806, 8.876, 5.93], [1.249, 10.155, 7.572], [1.363, 0.39, 2.067], [0.3, 6.259, 8.675], [2.961, 10.211, 5.367], [1.198, 1.684, 11.06], [10.443, 10.406, 6.344], [4.319, 5.278, 10.107], [0.032, 8.868, 10.067], [9.161, 5.194, 9.145], [6.761, 2.507, 0.917], [11.411, 0.683, 8.341], [3.421, 7.284, 4.651], [7.641, 4.948, 2.53], [10.177, 5.724, 6.589], [4.622, 8.023, 9.483], [7.047, 5.208, 11.294], [9.154, 2.176, 8.738], [5.705, 11.111, 6.264], [1.427, 6.544, 2.41], [10.504, 5.454, 3.699], [1.48, 9.358, 1.019]]}}, "run_times": ["melt and quench on the learned potential PET-MAD-S 1.6 (with VASP's single points, to correct its pressure), 6 runs (98 to 103 atoms): 2,833 to 8,096 s each on 4 vCPUs (AMD EPYC, Intel Xeon).", "r²SCAN+rVV10 relaxation in VASP, 6 runs (98 to 103 atoms): 263 to 503 s each on 16 vCPUs (AMD EPYC, Intel Xeon).", "r²SCAN response to a field in VASP, 4 runs (98 to 100 atoms): 1,167 to 2,490 s each on 16 vCPUs (AMD EPYC).", "r²SCAN response to a field in VASP (again, by damped steps, as the Born charges had missed their sum rule), 3 runs (100 atoms): 1,241 to 2,400 s each on 16 vCPUs (AMD EPYC, Intel Xeon).", "r²SCAN+rVV10 force constants in VASP, 4 runs (98 to 100 atoms): 507 to 675 s each on 16 vCPUs (AMD EPYC).", "r²SCAN+rVV10 elastic constants in VASP, 6 runs (98 to 103 atoms): 654 to 1,532 s each on 16 vCPUs (AMD EPYC).", "HSE06 levels in VASP, 4 runs (98 to 100 atoms): 120 to 163 s each on 16 vCPUs (AMD EPYC, Intel Xeon).", "r²SCAN optical spectrum in VASP, 4 runs (98 to 100 atoms): 346 to 605 s each on 16 vCPUs (AMD EPYC, Intel Xeon)."]}